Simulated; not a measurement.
{"film": "amorphous In–Zn oxide (In:Zn = 5:1)", "defect": "an added water molecule", "series": "Water molecules in amorphous In–Zn oxide (In:Zn = 5:1), from site to site", "method": "Plane-wave PAW DFT in our DFT code, at the one k-point (¼, ¼, ¼) and at the film's own fixed lattice. r²SCAN found the structures, with the middle of a smooth cutoff at 330 eV in the searches and then at 540 eV. HSE06, DD-PBE0 and HISS are single points at those structures, at 510 eV. DD-PBE0 has 1/ε∞ = 0.244 of exact exchange, by the film's calculated ε∞, and HISS is a double range-separated hybrid. An even number of electrons was relaxed without spin, and then tested for a lower magnetic state in r²SCAN, but not in the hybrids. \"HSE06, relaxed\" is no single point, but has each structure converged again in HSE06. At each charge DFT relaxed starting structures about the site. Where a first round of those gave a form of the wanted sort, with an even number of electrons, a learned potential proposed more. The lowest form of that sort was taken, which needn't be the lowest in the cell. Where hops were searched, it then settled, step by step, into any lower minimum that it reaches with its charge kept, either over less than 0.2 eV or, if that minimum is no hop away, by a way no higher than its lowest hop. The film wasn't annealed about it. Only the neutral molecule was searched, whole or split into two hydroxyls. For those, each H in turn was also tried on every O within 6 Å of the chosen one, so they needn't be neighbours. The first starts lay within about 3.5 Å of the chosen O, and were followed wherever they relaxed to. No dispersion correction was added, which would lower a molecule's energy in the film. Its turning and rattling are treated as harmonic vibrations, which is crude in a wide void. A formation energy counts from the free molecule at rest. The edges are from a 2×2×2 mesh through Γ. Electrons that spread over more than a quarter of the atoms are the band's, and give no value. Atoms' charges and spins, lengths and harmonic wavenumbers are r²SCAN's, the last with all but the defect's own atoms held. A free energy adds the ideal gases, those atoms' modes and an O₂'s spin states, less the chosen O's three modes for each O of the film that those atoms include or replace, and no other change in the film's vibrations or edges. To see whether the glass itself had relaxed, each of r²SCAN's forms was undone and relaxed, which can miss a gain. A form one hop away wasn't, and may include one. It's the end of a hop that was recorded, and others may end lower. In, Ga and Zn count as bonded to O, F or N within 2.65, 2.35 and 2.5 Å, and to Cl within 0.35 more. Two anions are bonded within 2.1 Å, or 2.3 with Cl. A metal's count of O leaves out an added O₂. Its bond to O is broken or made if it passes that length by 0.15 Å on both sides. Coordinates are in Å from the middle of the defect's anions, or from the O that has most of a lone hole, as are a form's distances to the chosen site and to other forms. The film's change leaves out any atom that is added or taken out, with its bonds.", "film's_making": "The film is modelled by 7 cubic, periodic and stoichiometric cells of 174 atoms, with no surface and no hydrogen of their own. A learned potential cooled each from a melt, at 30 K/ps from 1,900 to 700 K, at no pressure. Most compositions were cooled more slowly, but those like this one then tend to crystallise. 1 more of this film's cells was dropped for beginning to crystallise. r²SCAN relaxed the cells to zero pressure, though a cube keeps a shear stress of about 1 GPa, and aged them: it put a vacancy (neutral, and +2) or a proton at each O, or a hydride beside each metal atom, relaxed, undid that and relaxed again, and kept any form that was over 0.04 eV lower with no O–O or metal–metal bond. A wider search can still find lower ones. A sputtered or ALD film isn't made so, and its structure may differ.", "known_errors": "At 30 sites of ten such defects in three compositions, r²SCAN's search was repeated with up to twice the starts and other random shakes. Of their 55 forms, 51 kept their energy within 0.05 eV. The other four differed by 0.3 to 0.5 eV (20 to 35% of r²SCAN's mean gap), two each way, so a search can miss a lower form. In cells four times as large, relaxed again in r²SCAN at the lower cutoff and with no new search, 55 formation energies moved by 0.13 eV, and 39 levels by 0.12 (root mean squares; both about 9% of that gap). Those of charged added O, of two holes and of two trapped electrons moved by up to 0.5. At the same structures, 16 r²SCAN levels differed in VASP by 0.04 eV, and 47 formation energies by 0.08 (root mean squares; 3 and 6% of that gap).", "lab_check": "No energy or level of this defect in an amorphous film was compared with a measurement, so those and their trends with composition are unchecked. In crystals, the enthalpies of making Zn(OH)₂, GaOOH and In(OH)₃ from their metals' oxides and water vapour were compared with measured ones, at 298 K and with r²SCAN's harmonic modes. HSE06's were 20% off (0.14 eV for each H₂O; a root mean square), within our bar of 0.2 eV, DD-PBE0's 19%, HISS's 18% and r²SCAN's 6%. HSE06's changes between metals were off by 97% of the measured changes (0.2 eV), which misses our bar of 50%, mostly as it binds GaOOH's water too weakly. The other hybrids' were about as far off, and r²SCAN's by 25%.", "cell": {"atoms": "In60 Zn12 O102", "side_Å": 13.24, "film's_density_g/cm³": 6.63}, "site": "cell 6, site 87, an O that was chosen beside its cell's widest void", "cell's_gap_eV": {"r²SCAN": 1.03, "HSE06": 2.03, "DD-PBE0": 2.66, "HISS": 2.93, "HSE06, relaxed": 2.12}, "charges": [{"charge": "0", "starting_structures": "167", "it_is": "two hydroxyls", "its_anions": [{"atom": "O", "its_metals_(and_how_many_O_each_has)": "In at 2.23 Å (6 O), In at 2.32 Å (6 O), In at 2.50 Å (6 O)", "Bader_charge_e": -1.26}, {"atom": "O", "its_metals_(and_how_many_O_each_has)": "In at 2.14 Å (6 O), In at 2.31 Å (6 O), In at 2.41 Å (6 O)", "Bader_charge_e": -1.3}], "hydrogen": [{"nearest_O_Å": 0.969, "next_O_Å": 2.47, "between_those_O_Å": 3.39, "nearest_O's_metals": "In at 2.23 Å (6 O), In at 2.32 Å (6 O), In at 2.50 Å (6 O)", "other_H_Å": 7.038, "Bader_charge_e": 0.55}, {"nearest_O_Å": 0.998, "next_O_Å": 1.59, "between_those_O_Å": 2.57, "nearest_O's_metals": "In at 2.14 Å (6 O), In at 2.31 Å (6 O), In at 2.41 Å (6 O)", "other_H_Å": 7.038, "Bader_charge_e": 0.6}], "from_the_chosen_site_Å": 1.88, "film's_change": {"furthest_move": "O by 1.26 Å", "move_over_0.5_Å": "5 O, 1 In and 1 Zn", "bonds_broken": "4 In–O and 1 Zn–O", "bonds_made": "4 In–O"}, "its_own_atoms'_wavenumbers_cm⁻¹": [3679, 3002, 1104, 1048, 824, 685, 459, 405, 340, 282, 266, 249], "formation_energy_eV": {"r²SCAN": -1.04, "HSE06": -0.77, "DD-PBE0": -0.78, "HISS": -1.13, "HSE06, relaxed": -0.76}, "to_add_for_a_free_energy_eV": {"against": "0.01 bar of H₂O"}, "lowest_form_of_the_other_sort": {"it_is": "a whole molecule", "its_anions": [{"atom": "O", "its_metals_(and_how_many_O_each_has)": "In at 2.25 Å (6 O)", "Bader_charge_e": -1.31}], "hydrogen": [{"nearest_O_Å": 1.01, "next_O_Å": 1.57, "between_those_O_Å": 2.58, "nearest_O's_metals": "In at 2.25 Å (6 O)", "other_H_Å": 1.61, "Bader_charge_e": 0.63}, {"nearest_O_Å": 1.007, "next_O_Å": 1.53, "between_those_O_Å": 2.52, "nearest_O's_metals": "In at 2.25 Å (6 O)", "other_H_Å": 1.61, "Bader_charge_e": 0.62}], "from_the_chosen_site_Å": 2.78, "film's_change": {"furthest_move": "In by 0.18 Å"}, "its_own_atoms'_wavenumbers_cm⁻¹": [2874, 2784, 1693, 1022, 952, 898, 387, 300, 230], "formation_energy_eV": {"r²SCAN": -0.72, "HSE06": -0.42, "DD-PBE0": -0.43, "HISS": -0.57, "HSE06, relaxed": -0.42}, "to_add_for_a_free_energy_eV": {"against": "0.01 bar of H₂O", "100 °C": 0.85}}}], "two_hydroxyls_over_the_whole_molecule_eV": {"r²SCAN": -0.32, "HSE06": -0.34, "DD-PBE0": -0.35, "HISS": -0.56, "HSE06, relaxed": -0.34}, "note_on_the_runs": "A run of rough relaxations has up to four, with the time of all and the steps of the longest.", "run_times": ["rough r²SCAN relaxations of a search, in our DFT code, 45 runs (174 to 177 atoms): 105 to 3,507 s each on 4 vCPUs (AMD EPYC, Intel Xeon).", "relaxations with a learned potential, and not DFT (177 atoms): 9 s on one shared H100.", "r²SCAN relaxation and single point, in our DFT code, 3 runs (174 to 177 atoms): 268 to 300 s each on 8 vCPUs (AMD EPYC, Intel Xeon).", "single points in HSE06, DD-PBE0, HISS, with the search for lower states, in our DFT code, 3 runs (174 to 177 atoms): 42 to 47 s each on one H100.", "HSE06 relaxation and single point, in our DFT code, 3 runs (174 to 177 atoms): 23 to 24 s each on one H100.", "r²SCAN force constants by finite differences, in our DFT code, 3 runs (174 to 177 atoms): 295 to 1,589 s each on 8 vCPUs (AMD EPYC, Intel Xeon).", "the molecule H₂O in each method, with its modes, in our DFT code (3 atoms): 172 s on 8 vCPUs (AMD EPYC).", "rough r²SCAN relaxations of a search, in our DFT code (174 atoms): 41 s on 8 vCPUs (AMD EPYC).", "single points in r²SCAN, HSE06, DD-PBE0, HISS, with the search for lower states, in our DFT code (174 atoms): 137 s on one H100.", "single points in HSE06, with the search for lower states, in our DFT code (174 atoms): 40 s on one H100."]}